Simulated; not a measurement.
{"formula": "ScNbCo", "space_group": "C2/m", "property": "electric field gradients and quadrupole couplings", "method": {"name": "r²SCAN", "program": "dft", "known_error": "In our tests on 74 crystals, 83 quadrupole couplings of various elements lay typically 10% from the measured ones, and within 25% four times in five, though small ones can be far off."}, "notes": ["The gradients are for atoms at rest. Vzz is the tensor's principal value of largest size. A coupling is the size of eQVzz/h, for the isotope's tabulated quadrupole moment Q (Stone, IAEA, INDC(NDS)-0833, 2021). A site's number counts its element's sites in the structure's order.", "The remaining notes are on the crystal's structure and ground state.", "r²SCAN puts the magnetic metals Cr, Fe and Co too low in energy beside many of their compounds, so one that has been made can seem unstable, most of all where that element is among its competing phases."], "caution": "Some of these results are doubtful; see the notes after them.", "structure": {"cell": {"a": 10.224, "b": 4.107, "c": 9.869, "beta": 96.74}, "sites": [["Sc", "4i", 0.0817, 0, 0.15], ["Sc", "4i", 0.4134, 0, 0.3341], ["Nb", "4i", 0.1411, 0, 0.4567], ["Nb", "4i", 0.2173, 0, 0.8816], ["Co", "4i", 0.3037, 0, 0.654], ["Co", "4i", 0.3984, 0, 0.0545]], "relaxed_in": "r²SCAN", "starting_structure": "a calculated one from the Alexandria database"}, "values": {"sites": {"Sc1": {"Vzz_1e21_V_per_m2": 2.01, "asymmetry": 0.47, "isotope": "45Sc", "quadrupole_coupling_size_MHz": 10.7, "highest_NQR_line_MHz": 2.24}, "Sc2": {"Vzz_1e21_V_per_m2": -2.17, "asymmetry": 0.33, "isotope": "45Sc", "quadrupole_coupling_size_MHz": 11.5, "highest_NQR_line_MHz": 2.45}, "Nb1": {"Vzz_1e21_V_per_m2": -5.57, "asymmetry": 0.87, "Vzz_axis": "at 58° to its shortest bond (to Co)", "isotope": "93Nb", "quadrupole_coupling_size_MHz": 43.1, "highest_NQR_line_MHz": 6.71}, "Nb2": {"Vzz_1e21_V_per_m2": 5.9, "asymmetry": 0.44, "Vzz_axis": "at 19° to its shortest bond (to Co)", "isotope": "93Nb", "quadrupole_coupling_size_MHz": 45.7, "highest_NQR_line_MHz": 7.5}, "Co1": {"Vzz_1e21_V_per_m2": 2.54, "asymmetry": 0.86, "isotope": "59Co", "quadrupole_coupling_size_MHz": 25.8, "highest_NQR_line_MHz": 5.09}, "Co2": {"Vzz_1e21_V_per_m2": 5.33, "asymmetry": 0.67, "isotope": "59Co", "quadrupole_coupling_size_MHz": 54.1, "highest_NQR_line_MHz": 11.1}}}, "ground_state": {"method": "r²SCAN", "program": "dft", "energy_above_hull_meV_per_atom": 110, "magnetic_order": "none"}, "notes_on_the_results": {"notes": ["By Löwdin's projections, Nb1's d orbitals hold 4.58 electrons, and dxy + dx²−y² − (dxz + dyz)/2 − dz² is −0.01, with z along the axis of Vzz; Nb2's d orbitals hold 4.60 electrons, and dxy + dx²−y² − (dxz + dyz)/2 − dz² is −0.05, with z along the axis of Vzz. These counts move charge from anions to cations, so they compare only between sites with like neighbours, and to about 0.03 electron. A positive imbalance makes Vzz more positive, but uneven p orbitals, which aren't counted, often outweigh it.", "At Sc1, Sc2, Co1 and Co2, a coarser mesh of k-points may change the gradient by up to a quarter, or by 0.04 × 10²¹ V/m² where it is small.", "Where the asymmetry is near 1, Vzz's sign and axis say little."]}, "run_times": {"this_property": ["r²SCAN single point with electric field gradients, 2 runs (12 atoms): 34 s (480 k-points) and 73 s (1,024 k-points) on 16 vCPUs (Intel Xeon).", "r²SCAN single point (12 atoms, 480 k-points): 53 s on 16 vCPUs (Intel Xeon).", "Together these used 43 vCPU-minutes."]}}